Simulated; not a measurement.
{"step": "AlH3(N(CH3)3)* → AlH2(N(CH3)3)* + H*", "face": "NiAl(100)", "about": "Part of a network of reactions for the thermal atomic layer deposition of NiAl on itself. The slab was cut from the crystal at rev-vdW-DF2's lattice (a = 2.881 Å), and is 8.6 Å thick, with its lowest 57% of atoms held and Al outermost. In rev-vdW-DF2 its surface energy is 26% above that of the lowest face that was tried, (110), at chemical potentials midway between those of the film's equilibria with its two neighbouring solids. In rev-vdW-DF2's tests of this slab with Cl, CO and an adatom, a finer k-mesh than the energies' moved an energy of adsorption by up to 0.02 eV (1.4%), a wider cell (where the site was the same) by 0.007 eV (0.4%), and more held layers by 0.03 eV (1.9%), where the percentages are of those energies' mean size.", "method": "Plane-wave PAW DFT in our DFT code. rev-vdW-DF2 made the structures and vibrations, from starts that learned potentials proposed, and r²SCAN+rVV10, optB88-vdW and RPBE are single points on those structures. optB88-vdW is close kin to rev-vdW-DF2, so their agreement shows little, and RPBE has no dispersion, so it binds large fragments too weakly. A star marks what is adsorbed. Each fragment is alone in its cell on a clean face, where a film that grows is crowded and rough. Energies are electronic, with no zero-point energy unless they say so. The slab is Al48Ni36, with its lowest 48 atoms held, in a cell of 1.00 nm² by 27.5 Å, with a dipole correction. Its k-mesh is 2×2 shifted for structures and 3×3 shifted for energies, which are extrapolated from a Gaussian smearing of 0.2 eV. Each energy had a search for lower electronic states. rev-vdW-DF2's also tested for a magnet, and the other methods have spin only where it found one. Wavenumbers are with the slab held still, so by the reduced mass the stretch of a bond to one of its atoms is too low, by up to about half where that atom is much the lighter. Reactants and products are each at their lowest found, and apart, from runs that aren't among those timed here. For a metal complex that any cycle doses, a whole silane, H2, O2, O3 and N2O, that is only among the forms in which it lands from the gas. Free molecules and solids were relaxed in rev-vdW-DF2 too, in cells and meshes of their own, and each method has one cutoff for them and the slab. Atoms count as bonded within 1.22 times the sum of their covalent radii plus 0.1 Å, and hollows of different stacking aren't told apart.", "search": "The learned potential PET-MAD began 18 scans and 40 guesses with the bonds half made, and refined the lowest, which it also tried at 24 other places. Another learned potential climbed from 32 copies of the lowest tops. DFT tried 2 of the lowest paths, and a lower one may exist. Moves between sites and conformers are taken to be faster than the step. One calculator jumped between all these structures, which is the likely cause of any warning on its trajectory's energy.", "known_errors": ["Against 15 barriers of small molecules on Ru, Rh, Ir and NiAl, derived from measurements (three are those of functionals that match molecular beams, one of them RPBE), the mean absolute error was 0.41 eV (46% of the mean size) in rev-vdW-DF2, 0.50 (55%) in r²SCAN+rVV10, 0.35 (39%) in optB88-vdW and 0.16 (18%) in RPBE. On average rev-vdW-DF2 put the 7 from the gas 0.56 eV (77%) too low, the 5 splittings on the surface 0.29 eV (31%) too low and the 3 recombinations 0.28 eV (22%) too high. In rev-vdW-DF2, 29 differences between them of over 0.2 eV (0.87 on average) were 58% off, and 86% had the right sign. So rev-vdW-DF2 missed our pass mark (0.2 eV and 25%, with differences under 50% off and 85% right in sign). RPBE met it. Trends between faces are barely tested. No measured case had a halogen, a precursor or a large ligand, or was on Mo or a silicide.", "In all 26 whole reactions that were checked against tabulated enthalpies (of metal halides, carbonyls and RuO₄), all four methods put the way from the gaseous precursor to the film too far uphill, by a mean 1.6 to 1.9 eV a molecule (47% to 57% of the mean size). Their spread doesn't show this error, and how it's shared among the steps is unknown.", "A random 162 steps were searched again on PET-MAD alone, about three times as hard and from another seed. In rev-vdW-DF2 its top was over 0.1 eV lower (about 14% of a typical barrier) in 24, and that much higher in 11. Only 10 of the lower ones were converged saddles that lead to the products, and those were at most 0.5 eV lower.", "As a test of the program alone, VASP made r²SCAN+rVV10 single points on the same structures for 1099 steps of smaller fragments without spin. Its barriers differed from our DFT code's by a mean 0.004 eV (0.6% of their mean size), and by at most 0.03."], "outcome": "The top is a saddle that was converged on DFT's forces, with a negative curvature along its mode. DFT relaxations from its two sides gave the structures before and after it. Those could stop at 0.05 eV/Å, so either may be a shelf and no true minimum.", "top_above_the_reactants_eV": {"rev-vdW-DF2": 0.52, "r²SCAN+rVV10": 0.6, "optB88-vdW": 0.53, "RPBE": 0.51, "range": "0.09 eV, 17% of their mean size (0.08 eV without RPBE)"}, "top_above_the_free_molecule_eV": {"rev-vdW-DF2": -2.27, "r²SCAN+rVV10": -2.56, "optB88-vdW": -2.23, "RPBE": -1.43, "range": "1.13 eV, 53% of their mean size (0.33 eV without RPBE)", "signs": "agree"}, "reaction_energy_eV": {"rev-vdW-DF2": 0.07, "r²SCAN+rVV10": 0.14, "optB88-vdW": 0.06, "RPBE": 0.02, "range": "0.12 eV, of values near zero (0.08 eV without RPBE)", "signs": "too near zero to tell"}, "rates": {"about": "By transition-state theory, at kT/h over the highest in free energy of the top and the two sides, with no tunnelling, diffusion or count of equivalent paths. Where two fragments meet, a constant is per site, and is to be multiplied by both coverages. The adsorbate's atoms vibrate harmonically on a rigid slab, with imaginary modes and those under 50 cm⁻¹ raised to that, which understates the entropy of what is loosely bound.", "°C": [200, 300, 400], "forward": {"rev-vdW-DF2_zero_point_change_to_the_top_eV": -0.08, "rev-vdW-DF2_prefactor_over_the_top_at_300_°C_per_s": "1.4e+13", "log10_rate_constant_per_s": {"rev-vdW-DF2": [8.4, 9.3, 9.9], "r²SCAN+rVV10": [7.5, 8.5, 9.3], "optB88-vdW": [8.3, 9.2, 9.8], "RPBE": [8.5, 9.4, 10.0], "range": [1.0, 0.9, 0.7], "range_without_RPBE": [0.9, 0.8, 0.6]}}, "backward": {"rev-vdW-DF2_zero_point_change_to_the_top_eV": -0.03, "rev-vdW-DF2_prefactor_over_the_top_at_300_°C_per_s": "5.3e+12", "log10_rate_constant_per_s": {"rev-vdW-DF2": [8.4, 9.1, 9.7], "r²SCAN+rVV10": [8.1, 8.9, 9.5], "optB88-vdW": [8.1, 8.9, 9.5], "RPBE": [7.8, 8.7, 9.3], "range": [0.6, 0.4, 0.4], "range_without_RPBE": [0.3, 0.2, 0.2]}}, "from_the_gas": {"about": "Of an ideal gas that is trapped at every collision, and then either leaves or takes this step, on 15 sites a nm².", "collisions_per_site_and_s_at_10_Pa": [8600.0, 7800.0, 7200.0], "log10_chance_per_collision": {"rev-vdW-DF2": [0.0, 0.0, 0.0], "r²SCAN+rVV10": [0.0, 0.0, 0.0], "optB88-vdW": [0.0, 0.0, 0.0], "RPBE": [0.0, 0.0, 0.0], "range": [0.0, 0.0, 0.0], "range_without_RPBE": [0.0, 0.0, 0.0]}}}, "in_rev-vdW-DF2": {"apart": {"AlH3(N(CH3)3)*": "Al to 4 Al and 1 Ni; H to 1 Al (×3)", "AlH2(N(CH3)3)*": "Al to 4 Al; H to 1 Al (×2)", "H*": "H to 1 Al"}, "along_the_path": {"before": {"eV_against_the_top_on_the_structures_mesh": -0.49, "parting_Al1–H17_Å": 1.83, "bonded": "Al to 4 Al and 1 Ni; H to 1 Al (×3)"}, "top": {"eV_against_the_top_on_the_structures_mesh": 0.0, "parting_Al1–H17_Å": 2.87, "bonded": "Al to 4 Al and 1 Ni; H to 1 Al (×3)"}, "after": {"eV_against_the_top_on_the_structures_mesh": -0.37, "parting_Al1–H17_Å": 4.38, "bonded": "Al to 4 Al; H to 1 Al (×3)"}}, "at_the_top": {"bonds_to_the_slab_Å": {"Al1–Al(s)": [2.56, 2.7, 2.73, 2.76], "Al1–Ni(s)": [2.89], "H15–Al(s)": [1.74], "H16–Al(s)": [1.73], "H17–Al(s)": [1.7]}, "own_bonds_Å": {"Al1–N6": 2.08, "C2–N6": 1.49, "N6–C7": 1.48, "N6–C11": 1.49, "Al1–H15": 1.77, "Al1–H16": 1.82}, "bader_charge_e": -1.42, "bader_charges_e": {"Al1": 1.06, "C2": 0.28, "N6": -1.13, "C7": 0.29, "C11": 0.28}, "work_function_eV": {"clean": 4.22, "with_it": 2.66}, "d_band_centre_of_the_bonded_atoms_when_clean_eV": -1.98, "largest_move_of_a_slab_atom_Å": 0.17, "wavenumbers_cm-1": "501i 40 51 58 115 161 173 241 255 270 291 296 332 409 413 489 543 591 667 793 978 984 1017 1035 1081 1082 1178 1213 1227 1228 1289 1386 1388 1397 1415 1423 1430 1432 1434 1448 1455 1462 2919 2922 2927 3006 3008 3010 3036 3038 3040", "structure_Å": "Al1 0.00 0.00 1.61; C2 -1.06 1.14 4.06; H3 -1.29 1.11 5.14; H4 -0.39 1.98 3.85; H5 -1.98 1.28 3.49; N6 -0.41 -0.13 3.65; C7 0.86 -0.32 4.39; H8 1.53 0.52 4.20; H9 0.65 -0.40 5.48; H10 1.34 -1.25 4.05; C11 -1.33 -1.26 3.92; H12 -2.26 -1.12 3.34; H13 -1.56 -1.31 4.99; H14 -0.86 -2.20 3.59; H15 1.75 0.22 1.68; H16 0.35 -1.78 1.69; H17 -2.86 0.03 1.38; Ni(s) 0.04 -0.15 -1.28; Al(s) -0.48 1.98 0.06; Al(s) 2.13 0.27 -0.02; Al(s) -2.11 -0.52 -0.04; Al(s) 0.40 -2.21 0.02"}}, "run_times": ["a search for a fragment's poses with the learned potential PET-MAD (101 atoms): 1,270 s on 16 vCPUs (AMD EPYC).", "a search for a step's saddles with the learned potential PET-MAD (101 atoms): 1,624 s on 16 vCPUs (AMD EPYC).", "rev-vdW-DF2 search for a saddle and its ends in our DFT code, with the learned potential PET-MAD choosing the steps, 2 runs (101 atoms): 274 to 586 s each on 16 vCPUs (AMD EPYC).", "rev-vdW-DF2 relaxation of a slab in our DFT code (84 atoms): 53 s on 16 vCPUs (Intel Xeon).", "rev-vdW-DF2 single point on a slab in our DFT code, with a search for lower electronic states, 3 runs (84 to 101 atoms): 37 to 702 s each on 16 vCPUs (AMD EPYC, Intel Xeon).", "r²SCAN+rVV10 single point on a slab in our DFT code, with a search for lower electronic states, 2 runs (84 to 101 atoms): 130 to 293 s each on 16 vCPUs (AMD EPYC, Intel Xeon).", "optB88-vdW single point on a slab in our DFT code, with a search for lower electronic states, 2 runs (84 to 101 atoms): 73 to 105 s each on 16 vCPUs (Intel Xeon).", "RPBE single point on a slab in our DFT code, with a search for lower electronic states, 2 runs (84 to 101 atoms): 44 to 57 s each on 16 vCPUs (AMD EPYC, Intel Xeon).", "searches for saddles and their ends with a learned potential, and not DFT (101 atoms): 34 s on one shared H100.", "rev-vdW-DF2 force constants of an adsorbate by finite differences in our DFT code, 3 runs (101 atoms): 552 to 1,077 s each on 16 vCPUs (Intel Xeon)."]}